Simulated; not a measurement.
{"formula": "BeAl2O4", "space_group": "Pnma", "property": "band gap under pressure", "method": {"name": "r²SCAN, from cells of slightly less and more volume with the shape and atoms relaxed, at 0 K", "program": "our DFT code", "known_error": "In our tests of r²SCAN on nine mostly stiff crystals without moments, the gap's dE/d ln V was on average 1.0 eV from the measured one and its dE/dP 7 meV per GPa, though a soft crystal's error per GPa can be many times that."}, "notes": ["The remaining notes are on the crystal's structure and ground state.", "The gap in r²SCAN is typically 20 to 30% too narrow, by our tests."], "structure": {"cell": {"a": 9.403, "b": 5.473, "c": 4.422}, "sites": [["Be", "4c", 0.0925, 0.25, 0.4328], ["Al", "4a", 0, 0, 0], ["Al", "4c", 0.2726, 0.25, 0.9948], ["O", "4c", 0.0903, 0.25, 0.7868], ["O", "4c", 0.4333, 0.25, 0.2411], ["O", "8d", 0.1632, 0.0157, 0.2568]], "relaxed_in": "r²SCAN", "starting_structure": "a measured one from the Crystallography Open Database"}, "values": {"gap_slope_with_pressure_meV_per_GPa": 51.7, "gap_slope_with_log_volume_eV": -12.2, "least_direct_gap_slope_with_log_volume_eV": -12.2, "hydrostatic_bulk_modulus_GPa": 236}, "measured": ["The measured bulk modulus is 242 GPa, by x-ray diffraction under pressure (Hazen, Physics and Chemistry of Minerals, 1987).", "A bulk modulus that is fitted to volumes under pressure depends on how fast the fit lets it rise with pressure, and can be off by several per cent. At room temperature it also tends to lie below its value at 0 K.", "Measured: bulk modulus 240 GPa (chrysoberyl, single crystal, 298 K, adiabatic).", "Measured: bulk modulus 242 GPa (chrysoberyl, single crystal, isothermal, pressure derivative assumed 4, static compression).", "Measured: bulk modulus 242 GPa."], "ground_state": {"method": "r²SCAN", "program": "our DFT code", "energy_above_hull_meV_per_atom": 0, "band_gap_eV": 7.35, "magnetic_order": "none"}, "notes_on_the_results": {"notes": ["With 2% less and more volume (steps of 0.02 in ln V), and the shape and atoms relaxed, the pressure changes by +4.90 and −4.53 GPa, which is a bulk modulus of 236 GPa. Each 1% of volume changes a by 0.36%, b by 0.34% and c by 0.30%.", "The r²SCAN gap changes by +245 meV when squeezed and by −243 meV when stretched, so dE/d ln V is −12.20 eV and dE/dP is 51.7 meV per GPa.", "The gap stays direct, so the least direct gap has nearly the same slope.", "The remaining notes are on the crystal's structure and ground state.", "An estimate puts this formula's other structure higher. It rests on a stored DFT result in ABINIT's r²SCAN, shifted by a fit to the scale of our DFT code's r²SCAN. Only the shift depends on a structure that a learned potential relaxed."]}, "run_times": {"this_property": ["Our DFT code, r²SCAN relaxation in a fixed cell, 6 runs (28 atoms, 180 k-points): from 8 s (2 steps) to 24 s (4 steps) on 16 vCPUs (AMD EPYC), summing to 89 s.", "Our DFT code, r²SCAN single point with band energies, 3 runs (28 atoms, 48 k-points, bands at 36 k-points): 6 to 7 s each on 16 vCPUs (AMD EPYC), summing to 20 s.", "Together these used 29 vCPU-minutes."]}}